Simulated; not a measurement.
{"formula": "Nb2PdS6", "space_group": "C2/m", "property": "dilute substitutional solute", "of": {"solute": "Si"}, "method": {"name": "r²SCAN+rVV10 supercell, relaxed in a fixed cell and corrected for its strain", "program": "dft", "known_error": "In pure non-magnetic metals, plain r²SCAN missed 22 measured heats of solution by 0.13 eV on average and up to 0.5, 32 changes of volume by 0.6 Å³ and up to 3.8, with transition metals' the worst, and 18 bindings with a vacancy by 0.07 eV and up to 0.2, and all three heats at saturation were 0.3 to 0.7 eV too high; no compound was checked."}, "notes": ["One atom of Si took the place of one of Pd or Nb or S in a supercell of 54 atoms that repeats every 9.8 Å, and the atoms were relaxed in the fixed cell. Each of five unlike sites was calculated.", "An element's sites are numbered in the order in which the structure lists them."], "caution": "Some of these results are doubtful; see the notes after them.", "values": {"replaces": "Pd", "heat_of_solution_from_its_element_eV": -0.57, "chemical_potential_of_the_replaced_atom_for_that_heat_from_its_element_eV": -0.91, "heat_of_solution_at_saturation_eV": 1.25, "change_of_volume_Å3_per_solute_atom": -2.1}, "structure": {"cell": {"a": 11.886, "b": 3.28, "c": 9.978, "beta": 115.8}, "sites": [["Pd", "2a", 0, 0, 0], ["Nb", "4i", 0.3157, 0, 0.7076], ["S", "4i", 0.0114, 0, 0.2402], ["S", "4i", 0.2174, 0, 0.1263], ["S", "4i", 0.34, 0, 0.4596]], "relaxed_in": "r²SCAN+rVV10", "starting_structure": "a calculated one from the Materials Project"}, "ground_state": {"method": "r²SCAN+rVV10", "program": "dft", "energy_above_hull_meV_per_atom": 0, "magnetic_order": "none"}, "notes_on_the_results": {"notes": ["Its heat of solution on Pd is −0.57 eV, counted from Si (space group Fd-3m), so dissolving it gives off heat. That is for the growth of the host that favours the solute most, with a chemical potential, counted from the element at 0 K, of −0.91 eV for Pd, in equilibrium with solid NbS₃ from the Materials Project. The heat would be 0.15 eV on Nb, 1.83 eV on S3, 2.20 eV on S1 and 2.32 eV on S2, in the growth that favours each. So those differences needn't be site preferences. The Si prefers the site of Pd to that of Nb by 0.72 eV where the host is grown poorest in Pd or Nb, and the site of Pd to that of Nb by 1.10 eV where it is poorest in S. At saturation the heat on Pd is 1.25 eV, with chemical potentials, counted from the elements at 0 K, of −1.53 eV for Si and −0.62 eV for Pd, in equilibrium with solid NbS₂ from the Materials Project and solid SiS₂ from the Materials Project. The higher the heat at saturation, the less dissolves.", "With the Si on Pd, relaxing moves the nearest atoms: 4 S by 0.11 Å inwards. The Si ends 0.39 Å off the site, and as nearest neighbours has 4 S at 2.26 Å and 1 Pd at 2.66 Å. By the cell's stress and the host's bulk modulus, each atom of Si would shrink the crystal by 2.1 Å³, or 11% of a mean atom's volume. This state has no moments, and no run started with one on the solute.", "On Nb the Si would change the volume by +0.9 Å³, ends 0.85 Å off the site, and has 5 S at 2.16 to 2.28 Å. On S3 it would change the volume by +3.8 Å³, ends 0.72 Å off the site, and has 2 S at 2.35 Å and 3 Nb at 2.41 to 2.62 Å. On S1 it would change the volume by −1.2 Å³, ends 1.47 Å off the site, and has 2 S at 2.32 Å and 1 Pd at 2.36 Å. On S2 it would change the volume by −4.2 Å³, ends 1.12 Å off the site, and has 1 Pd at 2.32 Å and 2 S at 2.33 Å.", "No site between the atoms was calculated. Each cell was relaxed again after the Si had been pushed 0.3 Å off its place, so that no symmetry could hold it. That lowered the cell's energy by 0.10 eV for the lone Si on Pd, and the results above are for that form. A lower form may still have been missed. Zero-point motion and the entropy of vibrations are left out."]}, "run_times": {"this_property": ["Choice of a supercell: 2 s on 16 vCPUs (Intel Xeon).", "r²SCAN+rVV10 single point, 15 runs: from 11 s (9 atoms, 900 k-points) to 3.1 min (54 atoms, 150 k-points) on 16 vCPUs (AMD EPYC), summing to 17 min.", "r²SCAN+rVV10 relaxation in a fixed cell, 16 runs (54 atoms, 16 k-points): from 21 s (4 steps) to 66 s (13 steps) on 16 vCPUs, summing to 12 min.", "Together these used 7.8 vCPU-hours.", "Its runs, timed or not, include those on the perfect crystal, but not any shared ones behind its elements' energies and its competing phases."]}}